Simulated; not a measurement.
{"formula": "Cs2NaInH6", "space_group": "Fm-3m", "property": "band gap under pressure", "method": {"name": "r²SCAN, from cells of slightly less and more volume with the shape and atoms relaxed, at 0 K", "program": "dft", "known_error": "In our tests of r²SCAN on nine mostly stiff crystals without moments, the gap's dE/d ln V was on average 1.0 eV from the measured one and its dE/dP 7 meV per GPa, though a soft crystal's error per GPa can be many times that."}, "notes": ["The remaining notes are on the crystal's structure and ground state.", "The gap in r²SCAN is typically 20 to 30% too narrow, by our tests."], "values": {"gap_slope_with_pressure_meV_per_GPa": 68.7, "gap_slope_with_log_volume_eV": -1.62, "least_direct_gap_slope_with_log_volume_eV": -2.29, "hydrostatic_bulk_modulus_GPa": 23.5}, "structure": {"cell": {"a": 8.855}, "sites": [["Cs", "8c", 0.25, 0.25, 0.25], ["Na", "4a", 0, 0, 0], ["In", "4b", 0.5, 0.5, 0.5], ["H", "24e", 0.277, 0, 0]], "relaxed_in": "r²SCAN", "starting_structure": "a calculated one from the Materials Project"}, "ground_state": {"method": "r²SCAN", "program": "dft", "energy_above_hull_meV_per_atom": 3, "band_gap_eV": 1.77, "magnetic_order": "none"}, "notes_on_the_results": {"notes": ["With 2% less and more volume (steps of 0.02 in ln V), and the shape and atoms relaxed, the pressure changes by +0.49 and −0.45 GPa, which is a bulk modulus of 23.5 GPa.", "The r²SCAN gap changes by +32 meV when squeezed and by −32 meV when stretched, so dE/d ln V is −1.62 eV and dE/dP is 68.7 meV per GPa.", "The least direct gap changes by +46 meV when squeezed and by −45 meV when stretched, so its dE/d ln V is −2.29 eV and its dE/dP is 97.2 meV per GPa."]}, "run_times": {"this_property": ["r²SCAN relaxation in a fixed cell, 3 runs (10 atoms, 6×6×6 k-mesh): from 9 s (1 step) to 15 s (3 steps) on 4 vCPUs (Intel Xeon), summing to 37 s.", "r²SCAN single point with band energies, 3 runs (10 atoms, 4×4×4 k-mesh, bands at 22 k-points): 9 to 10 s each on 4 vCPUs (Intel Xeon), summing to 28 s.", "Together these used 4.3 vCPU-minutes."]}}